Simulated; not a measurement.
{"formula": "CuHf2S4", "space_group": "Fd-3m", "property": "electric field gradients and quadrupole couplings", "method": {"name": "r²SCAN", "program": "dft", "known_error": "In our tests on 74 crystals, 83 quadrupole couplings of various elements lay typically 10% from the measured ones, and within 25% four times in five, though small ones can be far off."}, "notes": ["The gradients are for atoms at rest. Vzz is the tensor's principal value of largest size. A coupling is the size of eQVzz/h, for the isotope's tabulated quadrupole moment Q (Stone, IAEA, INDC(NDS)-0833, 2021).", "Spin–orbit coupling is left out, which can move the gradients at and beside Hf. In our tests it moved some heavy elements' by next to nothing, and Bi's in Bi₂Se₃ by over half."], "caution": "Some of these results are doubtful; see the notes after them.", "values": {"sites": {"Cu": {"Vzz_1e21_V_per_m2": 0.0}, "Hf": {"Vzz_1e21_V_per_m2": 4.08, "asymmetry": 0.0, "isotope": "177Hf", "quadrupole_coupling_size_MHz": 333, "highest_NQR_line_MHz": 71.3}, "S": {"Vzz_1e21_V_per_m2": 2.43, "asymmetry": 0.0, "Vzz_axis": "along ⟨111⟩ (towards a neighbouring Cu)", "isotope": "33S", "quadrupole_coupling_size_MHz": 4.08, "highest_NQR_line_MHz": 2.04}}}, "structure": {"origin_choice": 2, "cell": {"a": 10.321}, "sites": [["Cu", "8a", 0.125, 0.125, 0.125], ["Hf", "16d", 0.5, 0.5, 0.5], ["S", "32e", 0.2522, 0.2522, 0.2522]], "relaxed_in": "r²SCAN", "starting_structure": "a calculated one from the Alexandria database"}, "ground_state": {"method": "r²SCAN", "program": "dft", "energy_above_hull_meV_per_atom": 34, "magnetic_order": "none"}, "notes_on_the_results": {"notes": ["Among the atoms of S, Vzz lies along 4 different directions.", "By Löwdin's projections, S's p orbital along the axis of Vzz holds 1.58 electrons, and the two across it 1.57 each on average. These counts move charge from anions to cations, so they compare only between sites with like neighbours, and to about 0.03 electron. In our tests an imbalance of under 0.2 electron followed the gradient poorly.", "At Hf, a coarser mesh of k-points may change the gradient by up to a quarter, or by 0.04 × 10²¹ V/m² where it is small."]}, "run_times": {"this_property": ["r²SCAN single point with electric field gradients, 2 runs (14 atoms): 25 s (7×7×7 k-mesh) and 38 s (9×9×9 k-mesh) on 4 vCPUs (Intel Xeon).", "r²SCAN single point (14 atoms, 7×7×7 k-mesh): 34 s on 4 vCPUs (Intel Xeon).", "Together these used 6.5 vCPU-minutes."]}}